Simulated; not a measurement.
{"formula": "KCr5O8", "space_group": "C2/m", "property": "electric field gradients and quadrupole couplings", "method": {"name": "r²SCAN+U (U = 1 eV on Cr)", "program": "dft", "known_error": "In our tests on 74 crystals, none a known magnet or with a U, 83 quadrupole couplings lay typically 10% from the measured ones, but small ones can be far off, and in four salts with nearly degenerate d orbitals Fe's Mössbauer splittings were mostly 1.6 to 3 times too large."}, "notes": ["The gradients are for atoms at rest. Vzz is the tensor's principal value of largest size. A coupling is the size of eQVzz/h, for the isotope's tabulated quadrupole moment Q (Stone, IAEA, INDC(NDS)-0833, 2021). A site's number counts its element's sites in the structure's order.", "The gradients are those of the magnetic state, whose order, uneven filling of the orbitals or slight distortion can give a site a gradient or an asymmetry that the structure's symmetry forbids. Where it makes a site's atoms differ, the largest is given. An NQR line leaves out the hyperfine field of that order, which would split it.", "The remaining notes are on the crystal's structure and ground state.", "In our tests on oxides, the gap in r²SCAN with a U missed measured ones by 0.5 eV on average, and was about as often too wide as too narrow.", "r²SCAN+U can choose the wrong magnetic order, or give one to a crystal that really has none."], "caution": "Some of these results are doubtful; see the notes after them.", "structure": {"cell": {"a": 14.878, "b": 2.962, "c": 7.322, "beta": 106.11}, "sites": [["K", "2a", 0, 0, 0], ["Cr", "2d", 0, 0.5, 0.5], ["Cr", "4i", 0.1585, 0, 0.4611], ["Cr", "4i", 0.2039, 0, 0.8343], ["O", "4i", 0.079, 0, 0.6354], ["O", "4i", 0.2665, 0, 0.3496], ["O", "4i", 0.3262, 0, 0.0234], ["O", "4i", 0.4147, 0, 0.6701]], "relaxed_in": "r²SCAN+U (U = 1 eV on Cr)", "starting_structure": "a calculated one from the Open Quantum Materials Database"}, "values": {"sites": {"K": {"Vzz_1e21_V_per_m2": 2.83, "asymmetry": 0.96, "Vzz_axis": "along b (towards a neighbouring K)", "isotope": "39K", "quadrupole_coupling_size_MHz": 4.12, "highest_NQR_line_MHz": 2.35}, "Cr1": {"Vzz_1e21_V_per_m2": 0.97, "asymmetry": 0.5, "isotope": "53Cr", "quadrupole_coupling_size_MHz": 3.51, "highest_NQR_line_MHz": 1.83}, "Cr2": {"Vzz_1e21_V_per_m2": -1.96, "asymmetry": 0.49, "isotope": "53Cr", "quadrupole_coupling_size_MHz": 7.11, "highest_NQR_line_MHz": 3.69}, "Cr3": {"Vzz_1e21_V_per_m2": -2.56, "asymmetry": 0.35, "isotope": "53Cr", "quadrupole_coupling_size_MHz": 9.29, "highest_NQR_line_MHz": 4.74}, "O1": {"Vzz_1e21_V_per_m2": 1.9, "asymmetry": 0.05, "isotope": "17O", "quadrupole_coupling_size_MHz": 1.18, "highest_NQR_line_MHz": 0.353}, "O2": {"Vzz_1e21_V_per_m2": -2.5, "asymmetry": 0.0, "isotope": "17O", "quadrupole_coupling_size_MHz": 1.55, "highest_NQR_line_MHz": 0.464}, "O3": {"Vzz_1e21_V_per_m2": -2.35, "asymmetry": 0.96, "isotope": "17O", "quadrupole_coupling_size_MHz": 1.46, "highest_NQR_line_MHz": 0.388}, "O4": {"Vzz_1e21_V_per_m2": -2.98, "asymmetry": 0.64, "isotope": "17O", "quadrupole_coupling_size_MHz": 1.85, "highest_NQR_line_MHz": 0.518}}}, "ground_state": {"method": "r²SCAN+U", "program": "dft", "energy_above_hull_meV_per_atom": 20, "magnetic_order": "antiferromagnetic"}, "notes_on_the_results": {"notes": ["Where the asymmetry is near 1, Vzz's sign and axis say little."]}, "run_times": {"this_property": ["r²SCAN+U single point with electric field gradients (28 atoms, 196 k-points, spin-polarised): 63 s on 16 vCPUs (Intel Xeon)."]}}